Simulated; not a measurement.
{"formula": "CrMnFe2", "space_group": "P4mm", "property": "magnetic ground state among collinear orders", "method": {"name": "r²SCAN", "program": "dft", "known_error": "On metals of V to Ni other than oxides and halides in our tests, it told rightly whether a magnet has a net moment or is an antiferromagnet in 82 of 96, made strong magnets' net moments 14% too large on average, and gave moments to 13 of 22 that have no magnetic order. Its competing phases and elements may have used any of our builds. Put on one zero, their energies agreed within 0.13 meV per atom in nine of ten, but about one magnetic run in fifty ended in another state."}, "notes": ["The moments are spins alone, and a site's is that within a sphere whose radius is about 0.4 of its atom's shortest bond.", "A label such as Fe1 counts that element's sites, in the structure's order.", "Moments that are too large can reverse the polarisation's sign, as they do in iron.", "r²SCAN puts the magnetic metals Cr, Fe and Co too low in energy beside many of their compounds, so one that has been made can seem unstable, most of all where that element is among its competing phases.", "In our tests r²SCAN made most magnetic metals' net moments too large, a few by over half. A weak moment can be several times too large, and even a large one may not be real."], "caution": "Some of these results are doubtful; see the notes after them.", "structure": {"cell": {"a": 2.927, "c": 5.812}, "sites": [["Cr", "1a", 0, 0, 0], ["Mn", "1b", 0.5, 0.5, 0.2534], ["Fe", "1a", 0, 0, 0.5118], ["Fe", "1b", 0.5, 0.5, 0.7386]], "relaxed_in": "r²SCAN", "starting_structure": "a calculated one from the Alexandria database"}, "values": {"magnetic_order": "ferrimagnetic", "kind_of_order_is_decided_in_this_method": true, "net_moment_μB_per_formula_unit": 5.47, "magnetisation_T": 1.28, "site_moments_μB": {"Cr": -2.64, "Mn": 3.14, "Fe1": 2.67, "Fe2": 2.75}, "spin_polarisation_at_fermi_level_percent": -22, "list_of_orders": [{"order": "the ground state's order (spins opposed in none of the Fe1–Fe2 pairs at 2.45 Å, all of the Cr–Mn pairs at 2.54 Å and none of the Fe1–Mn pairs at 2.56 Å)", "energy_meV_per_magnetic_atom": 0}, {"order": "Cr and Fe opposed to Mn (spins opposed in none of the Fe1–Fe2 pairs at 2.45 Å, all of the Cr–Mn pairs at 2.54 Å and all of the Fe1–Mn pairs at 2.56 Å)", "energy_meV_per_magnetic_atom": 134}, {"order": "Cr and Mn opposed to Fe (spins opposed in none of the Fe1–Fe2 pairs at 2.45 Å, none of the Cr–Mn pairs at 2.54 Å and all of the Fe1–Mn pairs at 2.56 Å) (1.7 μB on Cr)", "energy_meV_per_magnetic_atom": 229}, {"order": "spins opposed in all of the Fe1–Fe2 pairs at 2.45 Å, all of the Cr–Mn pairs at 2.54 Å and none of the Fe1–Mn pairs at 2.56 Å", "energy_meV_per_magnetic_atom": 237}]}, "ground_state": {"method": "r²SCAN", "program": "dft", "energy_above_hull_meV_per_atom": 76}, "notes_on_the_results": {"notes": ["By their coarse meshes of k-points, the list's energies can be several meV off.", "The polarisation is averaged over about 0.1 eV, and is negative since it favours the minority spin.", "The crystal's relaxation moved far from the starting structure.", "The crystal's relaxation began in space group Cmm2 with 4 atoms in the primitive cell, and ended within 0.03 Å of the higher symmetry of space group P4mm.", "Spins are parallel out to 2.45 Å, and opposed in all of the Cr–Mn pairs at 2.54 Å and in none of the Fe1–Mn pairs at 2.56 Å.", "This is the lowest state found from 57 collinear starts. The list's distances and energies, per Cr or Mn or Fe atom, are from rougher runs with fewer k-points, on one structure close to the final one. With the two compared states relaxed and with the full k-points, this state lies 128 meV per Cr or Mn or Fe atom below the state that parallel spins led to. The list leaves out further states, from +293 up."]}}